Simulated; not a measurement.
{"series": "on several surfaces: HfCl₄ dissociates at its bond to Cl", "what_changes": "the surface", "about": "These values are gathered from the members' own records, and the series may have further members that aren't given here. A pair of members is compared in the methods that have both. The methods disagree on it if two put it in opposite orders, each by more than any stated margin, and it's otherwise too close to tell if one is within that margin. Signs are counted likewise. A percentage is null where the mean size is within the margin. Agreement between methods doesn't show that they're right.", "quantities": [{"quantity": "the barrier from the lowest earlier minimum on the surface to the saddle, in eV"}, {"quantity": "the largest rise on the whole way from the reactants to the products, any desorption included, in eV"}, {"quantity": "the saddle's energy from the gas, in eV", "methods_and_checks": [{"for": ["Mo(110), with half a layer of O in threefold hollows (2×1)", "Ru(0001), with a quarter layer of O in hcp hollows (2×2)", "W(110), with half a layer of O in threefold hollows (2×1)", "bare Al(111)", "bare Cu(111)", "bare Ir(111)", "bare Mo(110)", "bare Pt(111)", "bare Rh(111)", "bare Ru(0001)", "bare Ta(110)", "bare TiN(100)", "bare W(110)", "bare cubic TaN(100), distorted"], "about": "Plane-wave PAW DFT on slabs in the DFT code, with no zero-point terms. A learned potential proposed the structures, r²SCAN+rVV10 converged them, and any other method is a single point on those. This sort of step missed our check against measurements. Against 10 barriers from the gas to the dissociation of H₂, CH₄ and NH₃ on elemental metals, derived from experiments, r²SCAN+rVV10 was off by 0.34 eV on average (55% of their mean size), and too low in 9. Of 24 differences over 0.3 eV between those cases, r²SCAN+rVV10 had the right sign in 24, and was off by 0.26 eV (35%) on average. Most of the references are for a rigid face, where ours relaxes. That of H₂ on Ru is on the way in from the gas, where ours is a later saddle. No precursor was checked. RPBE has no dispersion term, so can put a state that dispersion binds, as it does a large adsorbed molecule, far too high. The methods' agreement is therefore also counted without it."}, {"for": ["bare AlN(10-10)", "bare Cu₂O(111)", "bare GaAs(110)", "bare GaN(10-10)", "bare Ge(100), with buckled dimers (p(2×2))", "bare InAs(110)", "bare InP(110)", "bare MgO(100)", "bare Si(100), with buckled dimers (p(2×2))", "bare anatase TiO₂(101)", "bare bixbyite In₂O₃(111)", "bare hexagonal La₂O₃(0001)", "bare monoclinic HfO₂(-111)", "bare monoclinic WO₃(001)", "bare monoclinic ZrO₂(-111)", "bare rutile SnO₂(110)", "bare rutile TiO₂(110)", "bare wurtzite ZnO(10-10)", "bare α-Al₂O₃(0001)", "bare α-quartz SiO₂(0001), closed by siloxane bridges", "bare β-Ga₂O₃(010)", "bare β-Si₃N₄(0001)"], "about": "Plane-wave PAW DFT on slabs in the DFT code, with no zero-point terms. A learned potential proposed the structures, r²SCAN+rVV10 converged them, and any other method is a single point on those. This sort of step missed our check against measurements. Against 2 measured activation energies of water's and methanol's sticking on Si(001), with zero-point terms added, r²SCAN+rVV10 was off by 0.45 eV on average (123% of their mean size), and too low in each. On the same structures the error was 0.27 eV (74%) in HSE06-D3(BJ), 0.33 eV (92%) in rev-vdW-DF2, 0.15 eV (40%) in RPBE. An apparent activation energy of sticking is only a rough measure of the saddle's energy from the gas. No precursor was checked. RPBE has no dispersion term, so can put a state that dispersion binds, as it does a large adsorbed molecule, far too high. The methods' agreement is therefore also counted without it."}, {"for": ["bare Co(0001)", "bare RuO₂(110)"], "about": "Plane-wave PAW DFT on slabs in the DFT code, with no zero-point terms. A learned potential proposed the structures, r²SCAN+rVV10 converged them, and any other method is a single point on those. This sort of step missed our check against measurements. Against 10 barriers from the gas to the dissociation of H₂, CH₄ and NH₃ on elemental metals, derived from experiments, r²SCAN+rVV10 was off by 0.34 eV on average (55% of their mean size), and too low in 9. Of 24 differences over 0.3 eV between those cases, r²SCAN+rVV10 had the right sign in 24, and was off by 0.26 eV (35%) on average. Most of the references are for a rigid face, where ours relaxes. That of H₂ on Ru is on the way in from the gas, where ours is a later saddle. No precursor was checked. The methods' agreement is therefore also counted without them."}], "members": [{"member": "Mo(110), with half a layer of O in threefold hollows (2×1)", "note": "Its own record lists a doubt. Its path starts with a bond already parted, so its barrier may be only a later part's.", "r²SCAN+rVV10": -2.52, "rev-vdW-DF2": -2.1, "RPBE": -0.2}, {"member": "Ru(0001), with a quarter layer of O in hcp hollows (2×2)", "r²SCAN+rVV10": -2.45, "rev-vdW-DF2": -2.01, "RPBE": -0.05}, {"member": "W(110), with half a layer of O in threefold hollows (2×1)", "r²SCAN+rVV10": -2.16, "rev-vdW-DF2": -1.73, "RPBE": 0.2}, {"member": "bare Al(111)", "r²SCAN+rVV10": -0.5, "rev-vdW-DF2": -0.55, "RPBE": 0.52}, {"member": "bare AlN(10-10)", "note": "No stable product was found."}, {"member": "bare Co(0001)", "r²SCAN+rVV10": -2.07, "rev-vdW-DF2": -1.75, "RPBE": 0.05}, {"member": "bare Cu(111)", "r²SCAN+rVV10": -1.11, "rev-vdW-DF2": -0.63, "RPBE": 0.82}, {"member": "bare Cu₂O(111)", "r²SCAN+rVV10": -3.03, "HSE06-D3(BJ)": -3.37, "rev-vdW-DF2": -2.52, "RPBE": -0.99}, {"member": "bare GaAs(110)", "r²SCAN+rVV10": -0.7, "HSE06-D3(BJ)": -1.07, "rev-vdW-DF2": -0.46, "RPBE": 0.54, "ωB97M-V": -0.81}, {"member": "bare GaN(10-10)", "r²SCAN+rVV10": -3.65, "HSE06-D3(BJ)": -4.03, "rev-vdW-DF2": -3.14, "RPBE": -1.68, "ωB97M-V": -3.84}, {"member": "bare Ge(100), with buckled dimers (p(2×2))", "r²SCAN+rVV10": -0.93, "HSE06-D3(BJ)": -1.2, "rev-vdW-DF2": -0.64, "RPBE": 0.15}, {"member": "bare InAs(110)", "r²SCAN+rVV10": -0.7, "HSE06-D3(BJ)": -1.04, "rev-vdW-DF2": -0.45, "RPBE": 0.49, "ωB97M-V": -0.82}, {"member": "bare InP(110)", "r²SCAN+rVV10": -0.98, "HSE06-D3(BJ)": -1.3, "rev-vdW-DF2": -0.72, "RPBE": 0.35, "ωB97M-V": -1.08}, {"member": "bare Ir(111)", "note": "Its own record lists a doubt. Its saddle is very loose, or another motion's.", "r²SCAN+rVV10": -1.8, "rev-vdW-DF2": -1.28, "RPBE": 0.56}, {"member": "bare MgO(100)", "note": "Only a part of the step has a saddle."}, {"member": "bare Mo(110)", "r²SCAN+rVV10": -3.18, "rev-vdW-DF2": -2.84, "RPBE": -0.92}, {"member": "bare Pt(111)", "note": "Its own record lists a doubt.", "r²SCAN+rVV10": -1.68, "rev-vdW-DF2": -1.2, "RPBE": 0.51}, {"member": "bare Rh(111)", "note": "Its own record lists a doubt.", "r²SCAN+rVV10": -2.52, "rev-vdW-DF2": -1.98, "RPBE": -0.05}, {"member": "bare Ru(0001)", "r²SCAN+rVV10": -2.87, "rev-vdW-DF2": -2.36, "RPBE": -0.49}, {"member": "bare RuO₂(110)", "note": "Its value was withheld."}, {"member": "bare Si(100), with buckled dimers (p(2×2))", "note": "A path with no barrier was found."}, {"member": "bare Ta(110)", "note": "A path with no barrier was found."}, {"member": "bare TiN(100)", "note": "Its own record lists a doubt. The program warned of one of its states in rev-vdW-DF2 and RPBE.", "r²SCAN+rVV10": -2.05, "rev-vdW-DF2": -1.68, "RPBE": 0.06}, {"member": "bare W(110)", "note": "Its own record lists a doubt.", "r²SCAN+rVV10": -3.02, "rev-vdW-DF2": -2.62, "RPBE": -0.67}, {"member": "bare anatase TiO₂(101)", "note": "Its own record lists a doubt.", "r²SCAN+rVV10": -1.63, "HSE06-D3(BJ)": -1.87, "rev-vdW-DF2": -1.25, "RPBE": 0.18, "ωB97M-V": -1.68}, {"member": "bare bixbyite In₂O₃(111)", "note": "Its own record lists a doubt. Its barrier is out of a deeper well, in which a bond has already changed.", "r²SCAN+rVV10": -2.61, "HSE06-D3(BJ)": -2.85, "rev-vdW-DF2": -2.06, "RPBE": -0.74, "ωB97M-V": -2.79}, {"member": "bare cubic TaN(100), distorted", "note": "No path was found."}, {"member": "bare hexagonal La₂O₃(0001)", "note": "Its own record lists a doubt. Its saddle is very loose, or another motion's.", "r²SCAN+rVV10": -2.17, "HSE06-D3(BJ)": -2.65, "rev-vdW-DF2": -1.8, "RPBE": -0.65, "ωB97M-V": -2.17}, {"member": "bare monoclinic HfO₂(-111)", "note": "Its value was withheld."}, {"member": "bare monoclinic WO₃(001)", "note": "Its own record lists a doubt. Its saddle is very loose, or another motion's.", "r²SCAN+rVV10": -1.08, "HSE06-D3(BJ)": -0.81, "rev-vdW-DF2": -0.7, "RPBE": 1.23, "ωB97M-V": -1.09}, {"member": "bare monoclinic ZrO₂(-111)", "note": "Its value was withheld."}, {"member": "bare rutile SnO₂(110)", "note": "Its own record lists a doubt. Its saddle is very loose, or another motion's.", "r²SCAN+rVV10": -2.76, "HSE06-D3(BJ)": -2.95, "rev-vdW-DF2": -2.26, "RPBE": -0.86}, {"member": "bare rutile TiO₂(110)", "r²SCAN+rVV10": -1.84, "HSE06-D3(BJ)": -2.16, "rev-vdW-DF2": -1.54, "RPBE": -0.21, "ωB97M-V": -1.96}, {"member": "bare wurtzite ZnO(10-10)", "r²SCAN+rVV10": -3.66, "HSE06-D3(BJ)": -3.82, "rev-vdW-DF2": -3.09, "RPBE": -1.61, "ωB97M-V": -3.83}, {"member": "bare α-Al₂O₃(0001)", "r²SCAN+rVV10": -4.03, "HSE06-D3(BJ)": -4.28, "rev-vdW-DF2": -3.64, "RPBE": -2.28, "ωB97M-V": -4.1}, {"member": "bare α-quartz SiO₂(0001), closed by siloxane bridges", "note": "Its own record lists a doubt. Its saddle is very loose, or another motion's.", "r²SCAN+rVV10": 3.64, "HSE06-D3(BJ)": 3.43, "rev-vdW-DF2": 3.6, "RPBE": 4.6, "ωB97M-V": 3.53}, {"member": "bare β-Ga₂O₃(010)", "r²SCAN+rVV10": -3.71, "HSE06-D3(BJ)": -3.88, "rev-vdW-DF2": -3.17, "RPBE": -1.69, "ωB97M-V": -3.83}, {"member": "bare β-Si₃N₄(0001)", "note": "Its own record lists a doubt. Its path starts with one bond already parted, for which no saddle was located.", "r²SCAN+rVV10": -3.64, "HSE06-D3(BJ)": -4.04, "rev-vdW-DF2": -3.39, "RPBE": -1.33, "ωB97M-V": -3.78}], "agreement": {"margin": 0.03, "rev-vdW-DF2 against r²SCAN+rVV10": {"on_each_member's_sign": {"agree": 30, "disagree": 0}, "on_each_pair's_order": {"agree": 414, "disagree": 6, "too_close_to_tell": 15}, "mean_difference": 0.382, "mean_absolute_difference_as_percent_of_the_mean_size": 16.9, "mean_absolute_difference_in_changes_between_members_as_percent_of_their_mean_size": 10.9}, "HSE06-D3(BJ) against r²SCAN+rVV10": {"on_each_member's_sign": {"agree": 17, "disagree": 0}, "on_each_pair's_order": {"agree": 126, "disagree": 6, "too_close_to_tell": 4}, "mean_difference": -0.259, "mean_absolute_difference_as_percent_of_the_mean_size": 12.1, "mean_absolute_difference_in_changes_between_members_as_percent_of_their_mean_size": 8.2}, "ωB97M-V against r²SCAN+rVV10": {"on_each_member's_sign": {"agree": 14, "disagree": 0}, "on_each_pair's_order": {"agree": 84, "disagree": 0, "too_close_to_tell": 7}, "mean_difference": -0.106, "mean_absolute_difference_as_percent_of_the_mean_size": 4.4, "mean_absolute_difference_in_changes_between_members_as_percent_of_their_mean_size": 3.1}, "RPBE against r²SCAN+rVV10": {"on_each_member's_sign": {"agree": 17, "disagree": 13}, "on_each_pair's_order": {"agree": 377, "disagree": 37, "too_close_to_tell": 21}, "mean_difference": 1.91, "mean_absolute_difference_as_percent_of_the_mean_size": 83.3, "mean_absolute_difference_in_changes_between_members_as_percent_of_their_mean_size": 34.3}}}, {"quantity": "the reaction energy, in eV"}, {"quantity": "the adsorption energy, in eV", "methods_and_checks": [{"for": ["Ru(0001), with a quarter layer of O in hcp hollows (2×2)", "W(110), with half a layer of O in threefold hollows (2×1)", "bare Al(111)", "bare Cu(111)", "bare Ir(111)", "bare Mo(110)", "bare Pt(111)", "bare Rh(111)", "bare Ru(0001)", "bare Ta(110)", "bare TiN(100)", "bare W(110)", "bare cubic TaN(100), distorted"], "about": "Plane-wave PAW DFT on slabs in the DFT code, with no zero-point terms. A learned potential proposed the structures, r²SCAN+rVV10 converged them, and any other method is a single point on those. This sort of step missed our check against measurements. Against 10 barriers from the gas to the dissociation of H₂, CH₄ and NH₃ on elemental metals, derived from experiments, r²SCAN+rVV10 was off by 0.34 eV on average (55% of their mean size), and too low in 9. Of 24 differences over 0.3 eV between those cases, r²SCAN+rVV10 had the right sign in 24, and was off by 0.26 eV (35%) on average. Most of the references are for a rigid face, where ours relaxes. That of H₂ on Ru is on the way in from the gas, where ours is a later saddle. No precursor was checked. RPBE has no dispersion term, so can put a state that dispersion binds, as it does a large adsorbed molecule, far too high. The methods' agreement is therefore also counted without it."}, {"for": ["bare AlN(10-10)", "bare Cu₂O(111)", "bare GaAs(110)", "bare GaN(10-10)", "bare Ge(100), with buckled dimers (p(2×2))", "bare InAs(110)", "bare InP(110)", "bare MgO(100)", "bare Si(100), with buckled dimers (p(2×2))", "bare anatase TiO₂(101)", "bare bixbyite In₂O₃(111)", "bare hexagonal La₂O₃(0001)", "bare monoclinic HfO₂(-111)", "bare monoclinic WO₃(001)", "bare monoclinic ZrO₂(-111)", "bare rutile SnO₂(110)", "bare rutile TiO₂(110)", "bare wurtzite ZnO(10-10)", "bare α-Al₂O₃(0001)", "bare α-quartz SiO₂(0001), closed by siloxane bridges", "bare β-Ga₂O₃(010)"], "about": "Plane-wave PAW DFT on slabs in the DFT code, with no zero-point terms. A learned potential proposed the structures, r²SCAN+rVV10 converged them, and any other method is a single point on those. This sort of step missed our check against measurements. Against 2 measured activation energies of water's and methanol's sticking on Si(001), with zero-point terms added, r²SCAN+rVV10 was off by 0.45 eV on average (123% of their mean size), and too low in each. On the same structures the error was 0.27 eV (74%) in HSE06-D3(BJ), 0.33 eV (92%) in rev-vdW-DF2, 0.15 eV (40%) in RPBE. An apparent activation energy of sticking is only a rough measure of the saddle's energy from the gas. No precursor was checked. RPBE has no dispersion term, so can put a state that dispersion binds, as it does a large adsorbed molecule, far too high. The methods' agreement is therefore also counted without it."}, {"for": ["bare Co(0001)", "bare RuO₂(110)"], "about": "Plane-wave PAW DFT on slabs in the DFT code, with no zero-point terms. A learned potential proposed the structures, r²SCAN+rVV10 converged them, and any other method is a single point on those. This sort of step missed our check against measurements. Against 10 barriers from the gas to the dissociation of H₂, CH₄ and NH₃ on elemental metals, derived from experiments, r²SCAN+rVV10 was off by 0.34 eV on average (55% of their mean size), and too low in 9. Of 24 differences over 0.3 eV between those cases, r²SCAN+rVV10 had the right sign in 24, and was off by 0.26 eV (35%) on average. Most of the references are for a rigid face, where ours relaxes. That of H₂ on Ru is on the way in from the gas, where ours is a later saddle. No precursor was checked. The methods' agreement is therefore also counted without them."}], "members": [{"member": "Ru(0001), with a quarter layer of O in hcp hollows (2×2)", "r²SCAN+rVV10": -2.81, "rev-vdW-DF2": -2.29, "RPBE": -0.32}, {"member": "W(110), with half a layer of O in threefold hollows (2×1)", "r²SCAN+rVV10": -2.17, "rev-vdW-DF2": -1.76, "RPBE": 0.08}, {"member": "bare Al(111)", "r²SCAN+rVV10": -0.88, "rev-vdW-DF2": -0.87, "RPBE": 0.31}, {"member": "bare AlN(10-10)", "r²SCAN+rVV10": -5.15, "HSE06-D3(BJ)": -5.66, "rev-vdW-DF2": -4.69, "RPBE": -3.13, "ωB97M-V": -5.31}, {"member": "bare Co(0001)", "r²SCAN+rVV10": -2.19, "rev-vdW-DF2": -1.85, "RPBE": 0.11}, {"member": "bare Cu(111)", "r²SCAN+rVV10": -1.24, "rev-vdW-DF2": -0.72, "RPBE": 0.86}, {"member": "bare Cu₂O(111)", "note": "In its adsorbed state a bond of the surface's own has already changed.", "r²SCAN+rVV10": -3.33, "HSE06-D3(BJ)": -3.83, "rev-vdW-DF2": -2.7, "RPBE": -0.89}, {"member": "bare GaAs(110)", "r²SCAN+rVV10": -1.18, "HSE06-D3(BJ)": -1.52, "rev-vdW-DF2": -0.88, "RPBE": 0.2, "ωB97M-V": -1.28}, {"member": "bare GaN(10-10)", "r²SCAN+rVV10": -3.96, "HSE06-D3(BJ)": -4.37, "rev-vdW-DF2": -3.43, "RPBE": -1.77, "ωB97M-V": -4.16}, {"member": "bare Ge(100), with buckled dimers (p(2×2))", "r²SCAN+rVV10": -1.11, "HSE06-D3(BJ)": -1.35, "rev-vdW-DF2": -0.83, "RPBE": -0.04}, {"member": "bare InAs(110)", "r²SCAN+rVV10": -1.24, "HSE06-D3(BJ)": -1.54, "rev-vdW-DF2": -0.96, "RPBE": 0.13, "ωB97M-V": -1.36}, {"member": "bare InP(110)", "r²SCAN+rVV10": -1.48, "HSE06-D3(BJ)": -1.76, "rev-vdW-DF2": -1.2, "RPBE": -0.06, "ωB97M-V": -1.58}, {"member": "bare Ir(111)", "note": "Its own record lists a doubt.", "r²SCAN+rVV10": -2.29, "rev-vdW-DF2": -1.74, "RPBE": 0.09}, {"member": "bare MgO(100)", "note": "Its own record lists a doubt. In its adsorbed state a bond of the surface's own has already changed.", "r²SCAN+rVV10": -2.46, "HSE06-D3(BJ)": -2.95, "rev-vdW-DF2": -2.04, "RPBE": -0.81, "ωB97M-V": -2.57}, {"member": "bare Mo(110)", "r²SCAN+rVV10": -3.23, "rev-vdW-DF2": -2.88, "RPBE": -0.99}, {"member": "bare Pt(111)", "note": "Its own record lists a doubt.", "r²SCAN+rVV10": -2.0, "rev-vdW-DF2": -1.53, "RPBE": 0.1}, {"member": "bare Rh(111)", "note": "Its own record lists a doubt.", "r²SCAN+rVV10": -2.68, "rev-vdW-DF2": -2.13, "RPBE": -0.3}, {"member": "bare Ru(0001)", "r²SCAN+rVV10": -2.91, "rev-vdW-DF2": -2.4, "RPBE": -0.6}, {"member": "bare RuO₂(110)", "note": "Its own record lists a doubt.", "r²SCAN+rVV10": -3.3, "rev-vdW-DF2": -3.08, "RPBE": -1.1}, {"member": "bare Si(100), with buckled dimers (p(2×2))", "note": "Its own record lists a doubt.", "r²SCAN+rVV10": -1.61, "HSE06-D3(BJ)": -1.78, "rev-vdW-DF2": -1.37, "RPBE": -0.37}, {"member": "bare Ta(110)", "note": "Its own record lists a doubt. A deeper minimum, in which a bond had already parted, isn't counted.", "r²SCAN+rVV10": -3.18, "rev-vdW-DF2": -2.66, "RPBE": -1.1}, {"member": "bare TiN(100)", "note": "Its own record lists a doubt. The program warned of one of its states in RPBE.", "r²SCAN+rVV10": -3.68, "rev-vdW-DF2": -3.2, "RPBE": -1.36}, {"member": "bare W(110)", "note": "Its own record lists a doubt.", "r²SCAN+rVV10": -3.09, "rev-vdW-DF2": -2.74, "RPBE": -1.12}, {"member": "bare anatase TiO₂(101)", "note": "Its own record lists a doubt.", "r²SCAN+rVV10": -2.64, "HSE06-D3(BJ)": -2.9, "rev-vdW-DF2": -2.09, "RPBE": -0.19, "ωB97M-V": -2.72}, {"member": "bare bixbyite In₂O₃(111)", "note": "Its own record lists a doubt. In its adsorbed state a bond of the surface's own has already changed. Its barrier is out of a deeper well, in which a bond has already changed.", "r²SCAN+rVV10": -2.75, "HSE06-D3(BJ)": -2.96, "rev-vdW-DF2": -2.17, "RPBE": -0.81, "ωB97M-V": -2.93}, {"member": "bare cubic TaN(100), distorted", "note": "Its own record lists a doubt.", "r²SCAN+rVV10": -4.23, "rev-vdW-DF2": -3.63, "RPBE": -1.54}, {"member": "bare hexagonal La₂O₃(0001)", "note": "Its own record lists a doubt.", "r²SCAN+rVV10": -2.88, "HSE06-D3(BJ)": -3.34, "rev-vdW-DF2": -2.39, "RPBE": -0.97, "ωB97M-V": -2.98}, {"member": "bare monoclinic HfO₂(-111)", "note": "Its own record lists a doubt.", "r²SCAN+rVV10": -3.48, "HSE06-D3(BJ)": -3.72, "rev-vdW-DF2": -2.89, "RPBE": -1.02, "ωB97M-V": -3.75}, {"member": "bare monoclinic WO₃(001)", "note": "Its own record lists a doubt.", "r²SCAN+rVV10": -1.56, "HSE06-D3(BJ)": -1.5, "rev-vdW-DF2": -1.22, "RPBE": 0.24, "ωB97M-V": -1.53}, {"member": "bare monoclinic ZrO₂(-111)", "note": "Its own record lists a doubt.", "r²SCAN+rVV10": -3.42, "HSE06-D3(BJ)": -3.71, "rev-vdW-DF2": -2.88, "RPBE": -1.01, "ωB97M-V": -3.7}, {"member": "bare rutile SnO₂(110)", "note": "Its own record lists a doubt.", "r²SCAN+rVV10": -3.27, "HSE06-D3(BJ)": -3.45, "rev-vdW-DF2": -2.66, "RPBE": -0.97}, {"member": "bare rutile TiO₂(110)", "r²SCAN+rVV10": -2.22, "HSE06-D3(BJ)": -2.52, "rev-vdW-DF2": -1.8, "RPBE": 0.05, "ωB97M-V": -2.35}, {"member": "bare wurtzite ZnO(10-10)", "r²SCAN+rVV10": -4.05, "HSE06-D3(BJ)": -4.24, "rev-vdW-DF2": -3.45, "RPBE": -1.89, "ωB97M-V": -4.22}, {"member": "bare α-Al₂O₃(0001)", "r²SCAN+rVV10": -4.37, "HSE06-D3(BJ)": -4.62, "rev-vdW-DF2": -3.94, "RPBE": -2.32, "ωB97M-V": -4.48}, {"member": "bare α-quartz SiO₂(0001), closed by siloxane bridges", "note": "Its own record lists a doubt.", "r²SCAN+rVV10": -0.39, "HSE06-D3(BJ)": -0.56, "rev-vdW-DF2": -0.33, "RPBE": 0.24, "ωB97M-V": -0.44}, {"member": "bare β-Ga₂O₃(010)", "note": "In its adsorbed state a bond of the surface's own has already changed.", "r²SCAN+rVV10": -3.89, "HSE06-D3(BJ)": -4.04, "rev-vdW-DF2": -3.36, "RPBE": -1.83, "ωB97M-V": -4.02}], "agreement": {"margin": 0.03, "rev-vdW-DF2 against r²SCAN+rVV10": {"on_each_member's_sign": {"agree": 36, "disagree": 0}, "on_each_pair's_order": {"agree": 603, "disagree": 13, "too_close_to_tell": 14}, "mean_difference": 0.432, "mean_absolute_difference_as_percent_of_the_mean_size": 16.2, "mean_absolute_difference_in_changes_between_members_as_percent_of_their_mean_size": 13.0}, "HSE06-D3(BJ) against r²SCAN+rVV10": {"on_each_member's_sign": {"agree": 21, "disagree": 0}, "on_each_pair's_order": {"agree": 199, "disagree": 6, "too_close_to_tell": 5}, "mean_difference": -0.28, "mean_absolute_difference_as_percent_of_the_mean_size": 10.6, "mean_absolute_difference_in_changes_between_members_as_percent_of_their_mean_size": 10.4}, "ωB97M-V against r²SCAN+rVV10": {"on_each_member's_sign": {"agree": 17, "disagree": 0}, "on_each_pair's_order": {"agree": 135, "disagree": 1}, "mean_difference": -0.133, "mean_absolute_difference_as_percent_of_the_mean_size": 4.9, "mean_absolute_difference_in_changes_between_members_as_percent_of_their_mean_size": 5.4}, "RPBE against r²SCAN+rVV10": {"on_each_member's_sign": {"agree": 25, "disagree": 11}, "on_each_pair's_order": {"agree": 548, "disagree": 55, "too_close_to_tell": 27}, "mean_difference": 2.01, "mean_absolute_difference_as_percent_of_the_mean_size": 75.0, "mean_absolute_difference_in_changes_between_members_as_percent_of_their_mean_size": 39.5}}}]}